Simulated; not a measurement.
{"formula": "Gd4BCl5", "space_group": "C2/m", "property": "magnetic ordering temperature, exchange couplings and magnons", "method": {"name": "r²SCAN linear response, with a classical Monte Carlo", "program": "The DFT code and UppASD 6.0.2"}, "notes": ["These values belong to the calculated collinear order, which may well not be the real one, and another order would have others.", "The spins are turned slightly, with all the electrons free to relax, and the energy is mapped on E = −Σ J e·e over pairs of unit vectors, so a positive J favours parallel spins.", "The Curie–Weiss temperature is much rougher than an ordering temperature, and can have the wrong sign where couplings compete.", "A coupling's neighbours are the number of such pairs that an atom of its first site has, on average.", "An element's sites are numbered as they come in the structure.", "The remaining notes are on the crystal's structure and ground state.", "Without a U, r²SCAN+rVV10 can turn an insulating oxide or halide with moments into a metal."], "caution": "Some of these results are doubtful; see the notes after them.", "values": {"neel_temperature_K": 137, "mean_field_temperature_K": 237, "curie_weiss_temperature_K": 146, "model_keeps_the_order": true, "magnon_bandwidth_meV": 27, "fastest_magnon_speed_km_per_s": 2.9, "mean_spins_with_what_they_induce_μB": {"Gd1": 7.52, "Gd2": 7.33}, "chief_couplings": [{"pair": "Gd2–Gd2", "distance_Å": 3.47, "neighbours": 1, "spins": "parallel", "J_meV": 4.2}, {"pair": "Gd2–Gd2", "distance_Å": 3.85, "neighbours": 2, "spins": "parallel", "J_meV": -1.9}, {"pair": "Gd2–Gd2", "distance_Å": 5.18, "neighbours": 2, "spins": "parallel", "J_meV": 4.3}, {"pair": "Gd1–Gd2", "distance_Å": 3.58, "neighbours": 2, "spins": "parallel", "J_meV": 8.3}, {"pair": "Gd1–Gd2", "distance_Å": 3.62, "neighbours": 2, "spins": "parallel", "J_meV": 7.8}, {"pair": "Gd1–Gd2", "distance_Å": 10.09, "neighbours": 4, "spins": "parallel", "J_meV": -0.39}, {"pair": "Gd1–Gd2", "distance_Å": 10.09, "neighbours": 4, "spins": "half opposed", "J_meV": -0.03}, {"pair": "Gd1–Gd1", "distance_Å": 3.85, "neighbours": 2, "spins": "parallel", "J_meV": 8.9}, {"pair": "Gd1–Gd1", "distance_Å": 4.42, "neighbours": 2, "spins": "opposed", "J_meV": -2.3}, {"pair": "Gd1–Gd1", "distance_Å": 5.01, "neighbours": 1, "spins": "parallel", "J_meV": 16.2}, {"pair": "Gd1–Gd1", "distance_Å": 9.18, "neighbours": 2, "spins": "parallel", "J_meV": -2.6}]}, "structure": {"cell": {"a": 17.156, "b": 3.846, "c": 7.83, "beta": 105.02}, "sites": [["Gd", "4i", 0.1512, 0, 0.0878], ["Gd", "4i", 0.501, 0, 0.2221], ["B", "2a", 0, 0, 0], ["Cl", "2c", 0, 0, 0.5], ["Cl", "4i", 0.3289, 0, 0.1627], ["Cl", "4i", 0.3301, 0, 0.6518]], "relaxed_in": "r²SCAN+rVV10", "starting_structure": "a calculated one from the Open Quantum Materials Database"}, "ground_state": {"method": "r²SCAN+rVV10", "program": "dft", "energy_above_hull_meV_per_atom": 0, "magnetic_order": "antiferromagnetic", "kind_of_order_is_decided_in_this_method": null}, "notes_on_the_results": {"notes": ["In this calculation it is an insulator, with a gap of 0.16 eV. That is judged on a k-mesh, between whose points so narrow a gap may close. The moment on B (0.11 μB) counts as induced, and not as a spin. Induced moments are by Hirshfeld's partitioning.", "All of one atom's couplings add up to: Gd1 +72.5, Gd2 +43.8 meV. In such a sum each counts as positive where it favours this order. The model fades them out between 7 and 14 Å, and each sum is of the faded ones, though the chief couplings are given whole. In the model, parallel spins lie 10 meV per spin above this order, with the structure held.", "In the model this order is stable against every small turn, so no spiral, canting or other order lies lower. But the DFT code, with all the couplings that its k-mesh gives and none faded out, warned that the order is unstable. So it is doubtful that the order holds, though the model keeps it.", "In one direction its order has next to no stiffness, since its layers or chains are hardly coupled or since couplings cancel, and a lone layer or chain of such spins never quite orders. So the Monte Carlo's figure is only an estimate: the temperature at which the order spreads across the finite sample that was simulated, or across one of its layers. Whether and where the real crystal orders would depend on its anisotropy and on quantum fluctuations, which are left out.", "The magnons are from linear spin-wave theory without anisotropy. The long waves' speed in the slowest direction couldn't be settled.", "The response is on a k-mesh of 54 points, with a smearing of 0.05 eV. The DFT code warned that this smearing is too wide for a gap on that mesh, so the couplings may be far from those at 0 K.", "The remaining notes are on the crystal's structure and ground state.", "Whether the kind of order is decided isn't given, since it didn't pass our checks.", "r²SCAN+rVV10 can choose the wrong magnetic order in a metal."]}, "run_times": {"this_property": ["r²SCAN single point (20 atoms, 48 k-points, spin-polarised, light settings): 13 s on 16 vCPUs (Intel Xeon).", "r²SCAN single point with exchange couplings (20 atoms, 54 k-points, spin-polarised): 7.8 min on 16 vCPUs (Intel Xeon).", "UppASD, classical Heisenberg Monte Carlo temperature scan with the model's ground state and spin waves (8 spins and 762 couplings per cell, supercells of some thousands of spins): 2.1 min on 2 vCPUs (AMD EPYC).", "Together these used 2.2 vCPU-hours."]}}